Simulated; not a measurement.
{"formula": "Mn4Si7", "space_group": "P-4c2", "property": "dielectric response", "method": {"name": "r²SCAN finite displacements for the vibrations and the Born charges, by forces and Berry phases, and PBEsol+U (U = 3.9 eV on Mn) perturbation theory for the electronic permittivity, at 0 K, in its magnetic order", "program": "dft", "known_error": "In our tests on magnetic insulators, nearly all with a U, PBEsol's electronic permittivity on its own structures was typically 17% above the measured one (17 crystals, whose mean errors ran from 5 to 40%), and in CrN, where it stood in as it does here, both permittivities were about 35% above those of one measured film."}, "notes": ["The indices and the reflectance, at normal incidence, hold well below the gap and above the vibrations, and the polarisability is by Clausius and Mossotti's relation. A single permittivity is a mean over directions, and the single index and the reflectance follow from the mean electronic permittivity. The principal indices are listed lowest first, and the birefringence is their spread.", "Tensors have x along a and y in the plane of a and b, and a Born tensor is that of the atom at its site's listed position, with a row for each direction of the field. An element's sites are numbered in the structure's order.", "The listed frequencies are harmonic, at Γ and transverse, with each degenerate set given once. Stability away from Γ wasn't calculated.", "The remaining notes are on the crystal's structure and ground state.", "A real form can lie above another if it is made at high pressure or temperature. DFT can also misrank two forms, as r²SCAN puts rutile above anatase, and hcp Co above bcc.", "In an intermetallic compound, boride, carbide or silicide of a transition metal, the gap in r²SCAN can be too wide as well as too narrow.", "r²SCAN can choose the wrong magnetic order, or give one to a crystal that really has none."], "caution": "Some of these results are doubtful; see the notes after them.", "values": {"static_permittivity": null, "electronic_permittivity": 35.5, "ionic_permittivity": null, "refractive_index": 5.96, "principal_refractive_indices": [5.879, 5.879, 6.104], "birefringence": 0.225, "reflectance_below_the_gap": 0.508, "electronic_polarisability_Å3_per_formula_unit": 28.2, "static_permittivity_tensor": null, "electronic_permittivity_tensor": [[34.6, 0, 0], [0, 34.6, 0], [0, 0, 37.3]], "born_charges_e": [{"site": "Mn1", "mean": -6.89, "tensor": [[-6.37, -0.65, 0], [-0.65, -6.37, 0], [0, 0, -7.94]]}, {"site": "Mn2", "mean": -6.94, "tensor": [[-6.7, 0.7, 0], [-0.7, -6.7, 0], [0, 0, -7.41]]}, {"site": "Mn3", "mean": -6.76, "tensor": [[-6.57, -0.15, 0], [-1.08, -6.53, 0], [0, 0, -7.19]]}, {"site": "Mn4", "mean": -6.83, "tensor": [[-6.7, -0.94, 0], [0.28, -6.66, 0], [0, 0, -7.14]]}, {"site": "Mn5", "mean": -6.9, "tensor": [[-6.58, -0.34, 0], [-0.98, -6.3, 0], [0, 0, -7.83]]}, {"site": "Si1", "mean": 3.89, "tensor": [[3.66, 0.26, -0.43], [0.26, 3.66, 0.43], [-0.71, 0.71, 4.36]]}, {"site": "Si2", "mean": 3.85, "tensor": [[3.6, -0.28, -0.54], [-0.32, 3.7, -0.28], [-0.74, -0.35, 4.25]]}, {"site": "Si3", "mean": 3.85, "tensor": [[3.68, 0.37, 0.54], [0.26, 3.74, -0.13], [0.44, -0.19, 4.13]]}, {"site": "Si4", "mean": 4.06, "tensor": [[3.92, -0.12, 0.01], [-0.23, 3.91, -0.32], [-0.29, -0.18, 4.35]]}], "infrared_active_frequencies_cm-1": [7, 75, 84, 97, 117, 150, 181, 184, 187, 208, 217, 233, 238, 249, 256, 260, 261, 282, 285, 300, 302, 304, 306, 308, 312, 320, 322, 327, 330, 341, 349, 350, 352, 358, 372, 380, 391, 394, 409, 419, 432, 445, 446, 453, 465, 468, 492, 495, 498, 515, 543], "permittivity_that_each_adds": null, "other_optical_frequencies_cm-1": [117, 147, 152, 158, 180, 191, 234, 234, 240, 248, 252, 264, 267, 295, 296, 301, 302, 312, 314, 321, 324, 330, 336, 342, 350, 353, 364, 377, 392, 407, 415, 416, 439, 443, 472, 478, 482, 499, 504, 516, 518, 524], "highest_polar_longitudinal_frequency_cm-1": 543}, "structure": {"cell": {"a": 5.463, "c": 17.193}, "sites": [["Mn", "2a", 0, 0, 0.25], ["Mn", "2c", 0, 0, 0], ["Mn", "4h", 0.5, 0.5, 0.1303], ["Mn", "4i", 0, 0.5, 0.0651], ["Mn", "4i", 0, 0.5, 0.3086], ["Si", "4e", 0.3339, 0.3339, 0.25], ["Si", "8j", 0.1593, 0.3219, 0.6827], ["Si", "8j", 0.1561, 0.1977, 0.3868], ["Si", "8j", 0.2282, 0.3462, 0.9604]], "relaxed_in": "r²SCAN", "starting_structure": "a measured one from the Crystallography Open Database"}, "ground_state": {"method": "r²SCAN", "program": "dft", "energy_above_hull_meV_per_atom": 18, "magnetic_order": "ferrimagnetic"}, "notes_on_the_results": {"notes": ["Those differ slightly, which adds to the error of any difference between the runs, and can by itself fail a check.", "Perturbation theory here doesn't take r²SCAN with spin, so the electronic permittivity is PBEsol+U's, on the same structure. HSE06 gave no electronic permittivity. The response to a field didn't converge with the k-points of our usual mesh, and no finer one was run. So PBEsol stood in for HSE06, with a U of 3.9 eV on Mn. In our tests PBEsol+U's value was 8 to 34% above HSE06's in seven magnets, and 81% in one with a narrow gap, so it doesn't compare well with another crystal's in HSE06.", "The static permittivity is too unsure to count as a result. A polar vibration, at 7 cm⁻¹, is too near zero to tell whether the crystal would distort, since for such a vibration a real frequency under 25 cm⁻¹ can't be told from an imaginary one. As calculated, the static permittivity would be 74.8 in the plane of a and b and 18597 along c, with a mean of 6249. The polar vibrations' mean frequency, weighted by what each adds and taken over inverse squares, is only roughly 7 cm⁻¹.", "The lowest optical vibration's kinetic energy is 79% Si and 21% Mn, and the highest one's 85% Si and 15% Mn.", "With so narrow a gap the electronic permittivity can be far off.", "A comparison in PBEsol, with a U of 3.9 eV on Mn, on the crystal relaxed again, gave no result. In PBEsol+U the gap is only 0.05 eV, under our limit of 0.1 eV, below which the response to a field may not be converged. That relaxation, and any run in PBEsol with phonons or Berry phases, count in this record's times, but not in its values.", "A separate calculation in HSE06, on the structure that is given, and free to go on to a finer k-mesh, gave a mean electronic permittivity of 26.58.", "The remaining notes are on the crystal's structure and ground state.", "The crystal lies 18 meV per atom above another structure of this formula, one from our own calculations in space group C2/m."]}, "run_times": {"this_property": ["r²SCAN finite-difference Γ-point phonons with their ground state (44 atoms, 50 k-points, spin-polarised): 44 min on 16 vCPUs (AMD EPYC).", "r²SCAN single point with Berry-phase polarisation, 35 runs (44 atoms, 147 k-points, spin-polarised): 86 s to 5.4 min each on 16 vCPUs (AMD EPYC), summing to 2.4 h.", "HSE06 single point (44 atoms, 16 k-points, spin-polarised): 2.6 min on 16 vCPUs (AMD EPYC).", "HSE06 DFPT permittivity and Born charges with their ground state (44 atoms, 16 k-points, spin-polarised): 1.9 h on 32 vCPUs (AMD EPYC).", "PBEsol+U single point, 2 runs (44 atoms, 18 k-points, spin-polarised): 65 to 76 s each on 4 vCPUs (AMD EPYC).", "PBEsol+U single point, 2 runs (44 atoms, spin-polarised): 68 s (128 k-points) and 70 s (64 k-points) on 16 vCPUs.", "PBEsol+U search for the lowest filling of the orbitals (44 atoms, 9 k-points, spin-polarised, light settings): 52 s on 4 vCPUs (AMD EPYC).", "PBEsol+U single point (44 atoms, 100 k-points, spin-polarised): 35 s on 16 vCPUs (AMD EPYC).", "PBEsol+U single point with band energies, 3 runs (44 atoms, 100 k-points, spin-polarised): from 60 s (bands at 26 k-points) to 83 s (bands at 43 k-points) on 16 vCPUs (AMD EPYC), summing to 3.4 min.", "PBEsol+U DFPT permittivity and Born charges with their ground state (44 atoms, 100 k-points, further k-points of its own for the field's response, spin-polarised): 4.8 min on 16 vCPUs (AMD EPYC).", "r²SCAN finite-difference Γ-point phonons with their ground state (44 atoms, 243 k-points, spin-polarised): 12 h on 16 vCPUs (AMD EPYC).", "PBEsol+U relaxation (44 atoms, 36 k-points, spin-polarised, 6 steps): 59 s on 16 vCPUs (AMD EPYC).", "PBEsol+U single point with band energies, 3 runs (44 atoms, 64 k-points, spin-polarised): from 47 s (bands at 11 k-points) to 95 s (bands at 31 k-points) on 16 vCPUs (AMD EPYC), summing to 3.4 min.", "Together these used 302 vCPU-hours."]}}